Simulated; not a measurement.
{"formula": "CrRuAs2", "space_group": "Pmn2_1", "property": "Bader charges", "method": {"name": "r²SCAN, with Bader's analysis of the density", "program": "our DFT code", "known_error": "In our tests on over 100 crystals, our DFT code's and VASP's mean charges of an element differed by 0.01 e in the median, and by about 0.3 e at most, in perchlorates, where our DFT code's match a calculation with all the electrons."}, "notes": ["Sites are numbered by element in the order of the structure's list, and are given only where an element's atoms differ by 0.05 e or more.", "A Bader charge is not an oxidation state: in a salt it's usually smaller, and in an alloy it also counts how the atoms share the space.", "Our own script averages the atoms' charges, and gives any maximum of the density on a bond between two like atoms of a non-metal or metalloid to those atoms.", "Electrons between the atoms, as in an electride, count as an atom's unless the density has a maximum there.", "The remaining notes are on the crystal's structure and ground state.", "r²SCAN puts the magnetic metals Cr, Fe and Co too low in energy beside many of their compounds, so one that has been made can seem unstable, most of all where that element is among its competing phases.", "r²SCAN can give a metal moments that are too large, or that the real one lacks, and can choose the wrong order."], "values": {"mean_charges_e": {"Cr": 0.96, "Ru": -0.05, "As": -0.46}, "charges_of_unlike_sites_e": {"As1": -0.42, "As2": -0.49}, "mean_basin_volumes_Å3": {"Cr": 10.5, "Ru": 15.9, "As": 17.9}}, "structure": {"cell": {"a": 3.615, "b": 5.579, "c": 6.176}, "sites": [["Cr", "2a", 0, 0.244, 0], ["Ru", "2a", 0, 0.7493, 0.0954], ["As", "2a", 0, 0.0602, 0.3801], ["As", "2a", 0, 0.5474, 0.7142]], "relaxed_in": "r²SCAN", "starting_structure": "a calculated one from the Open Quantum Materials Database"}, "ground_state": {"method": "r²SCAN", "program": "our DFT code", "energy_above_hull_meV_per_atom": 29, "magnetic_order": "ferromagnetic"}, "run_times": {"this_property": ["Our DFT code, r²SCAN single point with Bader charges (8 atoms, 672 k-points, spin-polarised): 53 s on 16 vCPUs (AMD EPYC)."]}}